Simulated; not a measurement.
{"formula": "Cu2CdO4", "space_group": "I4_1/amd", "property": "phonon spectrum", "method": {"name": "harmonic phonons by finite displacements in r²SCAN", "program": "Our DFT code for the forces and phonopy 4.13 for the interpolation, with our own scripts for the force constants and sums", "known_error": "In our tests of r²SCAN, 11 of 136 crystals with a measured structure had an imaginary mode, and in 7 crystals whose lowest mode was at 20i to 73i cm⁻¹, VASP's lay within 9 cm⁻¹ of it."}, "notes": ["The LO–TO splitting is from Born charges and ε∞ found by perturbation theory in our DFT code with r²SCAN.", "The optical frequencies at Γ are without the shift of the longitudinal modes.", "The zone's boundary is listed only where a wave doubles the cell.", "A negative frequency is an imaginary one.", "Wavevectors q are in the reciprocal axes of the conventional cell.", "The remaining notes are on the crystal's structure and ground state.", "The gap of an oxide of Zn, Cd, In or tetravalent Sn in r²SCAN is often half the real one."], "caution": "Some of these results are doubtful; see the notes after them.", "structure": {"origin_choice": 2, "cell": {"a": 5.452, "c": 11.532}, "sites": [["Cu", "8c", 0, 0, 0], ["Cd", "4b", 0, 0.25, 0.375], ["O", "16h", 0, 0.0279, 0.7609]], "relaxed_in": "r²SCAN", "starting_structure": "a calculated one from the Alexandria database"}, "values": {"has_imaginary_modes": null, "highest_frequency_cm-1": 705, "optical_frequencies_at_gamma_cm-1": [38, 38, 83, 83, 110, 135, 143, 143, 167, 175, 175, 251, 265, 265, 266, 295, 315, 335, 361, 363, 363, 411, 449, 478, 478, 489, 489, 583, 583, 591, 600, 600, 603, 646, 654, 656, 668, 671, 671], "highest_longitudinal_frequency_at_gamma_cm-1": 698, "frequencies_at_zone_boundary_cm-1": {"q = (1/2, 0, 1/2)": [5, 46, 64, 67, 70, 72, 102, 146, 149, 152, 154, 156, 169, 175, 250, 251, 267, 285, 291, 324, 325, 335, 360, 371, 381, 426, 483, 528, 529, 530, 574, 595, 601, 603, 609, 617, 621, 622, 630, 667, 674, 705], "q = (0, 0, 1)": [30, 30, 36, 36, 75, 75, 81, 81, 148, 148, 161, 161, 169, 169, 259, 259, 270, 270, 298, 298, 361, 361, 364, 364, 448, 448, 478, 478, 490, 490, 582, 582, 597, 597, 601, 601, 649, 649, 665, 665, 671, 671], "q = (1/2, 1/2, 0)": [58, 58, 70, 70, 91, 91, 151, 151, 153, 153, 175, 175, 176, 176, 242, 242, 248, 248, 327, 327, 328, 328, 355, 355, 374, 374, 538, 538, 544, 544, 601, 601, 606, 606, 621, 621, 629, 629, 634, 634, 640, 640]}, "dispersion_cm-1": {"(ζ, 0, 0)": {"ζ = 0": [0, 0, 0, 38, 48, 83, 83, 110, 135, 143, 153, 167, 175, 177, 251, 265, 265, 266, 295, 315, 335, 361, 363, 365, 411, 449, 478, 478, 489, 489, 583, 583, 591, 600, 603, 646, 648, 654, 656, 668, 671, 698], "ζ = 1/6*": [-10, 17, 37, 50, 78, 82, 91, 106, 137, 141, 160, 164, 173, 174, 229, 262, 270, 283, 300, 315, 329, 354, 357, 369, 404, 443, 480, 487, 498, 503, 579, 590, 591, 599, 602, 637, 649, 651, 658, 662, 667, 700], "ζ = 1/2*": [5, 46, 64, 66, 68, 74, 102, 145, 150, 151, 155, 156, 169, 175, 249, 251, 267, 286, 289, 324, 324, 337, 360, 367, 384, 426, 483, 528, 529, 530, 574, 595, 600, 603, 609, 617, 621, 622, 631, 668, 672, 705], "ζ = 1": [30, 30, 36, 36, 75, 75, 81, 81, 148, 148, 161, 161, 169, 169, 259, 259, 270, 270, 298, 298, 361, 361, 364, 364, 448, 448, 478, 478, 490, 490, 582, 582, 597, 597, 601, 601, 649, 649, 665, 665, 671, 671]}, "(ζ, ζ, 0)": {"ζ = 0": [0, 0, 0, 38, 48, 83, 83, 110, 135, 143, 153, 167, 175, 177, 251, 265, 265, 266, 295, 315, 335, 361, 363, 365, 411, 449, 478, 478, 489, 489, 583, 583, 591, 600, 603, 646, 648, 654, 656, 668, 671, 698], "ζ = 1/4*": [36, 59, 68, 71, 73, 82, 126, 135, 143, 153, 157, 158, 166, 177, 211, 224, 294, 306, 308, 311, 322, 329, 355, 366, 383, 423, 500, 502, 524, 535, 586, 591, 596, 600, 610, 629, 632, 642, 645, 653, 662, 687], "ζ = 1/2": [58, 58, 70, 70, 91, 91, 151, 151, 153, 153, 175, 175, 176, 176, 242, 242, 248, 248, 327, 327, 328, 328, 355, 355, 374, 374, 538, 538, 544, 544, 601, 601, 606, 606, 621, 621, 629, 629, 634, 634, 640, 640]}, "(0, 0, ζ)": {"ζ = 0": [0, 0, 0, 38, 38, 83, 83, 110, 135, 143, 143, 169, 175, 175, 251, 265, 265, 266, 295, 315, 359, 361, 363, 363, 443, 449, 478, 478, 489, 489, 583, 583, 591, 600, 600, 603, 646, 654, 658, 668, 671, 671], "ζ = 1/2*": [22, 22, 35, 35, 46, 80, 80, 102, 145, 145, 146, 167, 172, 172, 254, 264, 267, 267, 294, 309, 360, 361, 363, 363, 445, 449, 478, 478, 490, 490, 582, 582, 593, 601, 601, 601, 647, 652, 661, 667, 671, 671], "ζ = 1": [30, 30, 36, 36, 75, 75, 81, 81, 148, 148, 161, 161, 169, 169, 259, 259, 270, 270, 298, 298, 361, 361, 364, 364, 448, 448, 478, 478, 490, 490, 582, 582, 597, 597, 601, 601, 649, 649, 665, 665, 671, 671]}}, "density_of_states": {"bin_width_cm-1": 40, "percent_of_modes": [2, 10, 5, 9, 8, 3, 3, 8, 8, 4, 2, 0, 5, 4, 7, 13, 7, 2], "percent_imaginary": "<0.1"}, "mean_frequency_cm-1": null, "zero_point_energy_meV_per_atom": null, "vibrational_entropy_J_per_K_mol_atoms": null, "isochoric_heat_capacity_J_per_K_mol_atoms": null}, "ground_state": {"method": "r²SCAN", "program": "our DFT code", "energy_above_hull_meV_per_atom": 76, "magnetic_order": "none"}, "notes_on_the_results": {"notes": ["The force constants are from frozen waves at 4 distinct wavevectors, on a superlattice that is at least 10 Å across. One more wave was calculated, where the interpolation was imaginary.", "It isn't settled whether any mode is imaginary. The lowest calculated mode is 7i cm⁻¹ at q = (1/4, 0, 0). That mode's stiffness is within the calculation's noise of zero. It has 53% of its kinetic energy on Cu, 28% on O and 19% on Cd, and moves the atoms mostly perpendicular to c.", "The sums over the modes don't count as values, since they need every mode to be real, which is in doubt. With every imaginary mode taken as a real one of the same size, the sums over the zone give a mean frequency of 358 cm⁻¹, a zero-point energy of 66.5 meV per atom, and at 298 K an entropy of 21.5 and a heat capacity of 18.9 J/(K·mol of atoms). The lowest gap in the spectrum runs from 449 to 478 cm⁻¹.", "The dispersion's lines are in the reciprocal axes of the conventional cell, and run from Γ up to the wave that doubles the primitive cell. A point with * is interpolated, which is least sure for the lowest branches, and can make a real mode imaginary. At ζ = 0 the longitudinal modes have their shift for that direction. A mode with * that lies below the lowest calculated one may be the interpolation's own error. Here the interpolation may well make the lowest modes too soft.", "The remaining notes are on the crystal's structure and ground state.", "The crystal lies 76 meV per atom above another structure of this formula, one from the Materials Project in space group I4_1/a."]}, "run_times": {"this_property": ["Our DFT code, r²SCAN single point (14 atoms, 288 k-points): 18 s on 4 vCPUs (AMD EPYC).", "Our DFT code, r²SCAN single point, 42 runs: from 17 s (14 atoms, 288 k-points) to 5.7 min (112 atoms, 42 k-points) on 16 vCPUs (AMD EPYC), summing to 57 min.", "Our DFT code, r²SCAN DFPT permittivity and Born charges with their ground state (14 atoms, 147 k-points, further k-points of its own for the field's response): 19 s on 16 vCPUs (AMD EPYC).", "phonopy, phonon spectrum and thermal properties from given force constants (14 atoms): 4 s on 4 vCPUs (AMD EPYC).", "phonopy, phonon density of states from given force constants (14 atoms): 3 s on 4 vCPUs (AMD EPYC).", "phonopy, phonon dispersion from given force constants (14 atoms): 2 s on 4 vCPUs (AMD EPYC).", "Together these used 15 vCPU-hours."]}}